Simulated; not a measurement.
{"formula": "Ba3Pt2Au3", "space_group": "Cmcm", "property": "electric field gradients and quadrupole couplings", "method": {"name": "r²SCAN", "program": "dft", "known_error": "These runs use's own PAW data, which differ from the ground state's."}, "notes": ["The gradients are for atoms at rest. Vzz is the tensor's principal value of largest size. A coupling is the size of eQVzz/h, for the isotope's tabulated quadrupole moment Q (Stone, IAEA, INDC(NDS)-0833, 2021). A site's number counts its element's sites in the structure's order.", "Spin–orbit coupling is left out, which can move the gradients at and beside Pt and Au. In our tests it moved some heavy elements' by next to nothing, and Bi's in Bi₂Se₃ by over half.", "We haven't compared a gradient at Pt with measurement, so the known error doesn't cover it."], "caution": "Some of these results are doubtful; see the notes after them.", "values": {"sites": {"Ba1": {"Vzz_1e21_V_per_m2": -6.74, "asymmetry": 0.28, "isotope": "137Ba", "quadrupole_coupling_size_MHz": 38.5, "highest_NQR_line_MHz": 19.5}, "Ba2": {"Vzz_1e21_V_per_m2": -7.16, "asymmetry": 0.56, "isotope": "137Ba", "quadrupole_coupling_size_MHz": 40.9, "highest_NQR_line_MHz": 21.5}, "Pt": {"Vzz_1e21_V_per_m2": 24.1, "asymmetry": 0.2}, "Au1": {"Vzz_1e21_V_per_m2": -24.5, "asymmetry": 0.73, "Vzz_axis": "along c", "isotope": "197Au", "quadrupole_coupling_size_MHz": 324, "highest_NQR_line_MHz": 176}, "Au2": {"Vzz_1e21_V_per_m2": 35.9, "asymmetry": 0.23, "Vzz_axis": "at 88° to its shortest bond (to Pt)", "isotope": "197Au", "quadrupole_coupling_size_MHz": 475, "highest_NQR_line_MHz": 240}}}, "structure": {"cell": {"a": 4.619, "b": 11.734, "c": 17.065}, "sites": [["Ba", "4c", 0, 0.0925, 0.25], ["Ba", "8f", 0, 0.3684, 0.0876], ["Pt", "8f", 0, 0.3353, 0.6186], ["Au", "4c", 0, 0.8044, 0.25], ["Au", "8f", 0, 0.0833, 0.056]], "relaxed_in": "r²SCAN", "starting_structure": "a calculated one from the Alexandria database"}, "ground_state": {"method": "r²SCAN", "program": "dft", "energy_above_hull_meV_per_atom": 57, "magnetic_order": "none"}, "notes_on_the_results": {"notes": ["By Löwdin's projections in the DFT code, Au1's d orbitals hold 9.73 electrons, and dxy + dx²−y² − (dxz + dyz)/2 − dz² is +0.01, with z along the axis of Vzz; Au2's d orbitals hold 9.70 electrons, and dxy + dx²−y² − (dxz + dyz)/2 − dz² is −0.01, with z along the axis of Vzz. These counts move charge from anions to cations, so they compare only between sites with like neighbours, and to about 0.03 electron. A positive imbalance makes Vzz more positive, but uneven p orbitals, which aren't counted, often outweigh it.", "The gradient at Pt is what is left of large parts that cancel.", "The gradient at Au1 and Au2 is less sure than the known error says. Those of linear gold(I) were 11 to 38% too small, and those of square-planar gold(III) up to 1.9 mm/s off, most of all where the measured one is near zero.", "At Ba1, Ba2 and Pt, a coarser mesh of k-points may change the gradient by up to a quarter, or by 0.04 × 10²¹ V/m² where it is small."]}, "run_times": {"this_property": ["r²SCAN single point with electric field gradients (16 atoms, 480 k-points): 2.9 min on 4 vCPUs (Intel Xeon).", "r²SCAN single point with electric field gradients on a coarser k-mesh as a check (16 atoms, 216 k-points): 3.1 min on 4 vCPUs (Intel Xeon).", "r²SCAN single point (16 atoms, 216 k-points): 17 s on 16 vCPUs (AMD EPYC).", "Together these used 28 vCPU-minutes."]}}